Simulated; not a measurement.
{"formula": "V2MnIr3", "space_group": "Cmmm", "property": "magnetocrystalline anisotropy and orbital moments", "method": {"name": "r²SCAN with spin–orbit coupling, in the projected form, by second variation, summed by tetrahedra", "program": "dft", "known_error": "On 20 ferromagnetic metals in our tests, given their measured structures and orders, it had the measured easy direction for 16 and the anisotropy constant within a factor of two for 10, but another order can reverse its sign. r²SCAN has no unique form for spins that can tilt. On 60 random magnets with small cells, in the DFT code but with smearing, older PAW data and coarser k-meshes, the spin–orbit part in its multicollinear form, which we trust less, differed from the projected form's by a median of 21%, and had the other sign for 6. In the projected form, second variation came within 10% of self-consistent runs for 56 of the 58 of those that had both."}, "notes": ["In the calculated order, spins are parallel out to 2.74 Å, and opposed in all of the Mn–V pairs at 2.77 Å and in none of the Mn–Mn pairs at 3.60 Å. The real crystal's pattern can be another.", "With so heavy an element, second variation can be a third off a self-consistent result.", "The anisotropy is for 0 K, and includes the dipolar energy. We haven't tested the orbital moments against measurements.", "An element's sites are numbered as they come in the structure.", "The remaining notes are on the crystal's structure and ground state.", "r²SCAN can give a metal moments that are too large, or that the real one lacks, and can choose the wrong order."], "structure": {"cell": {"a": 3.894, "b": 11.737, "c": 3.6}, "sites": [["V", "4i", 0, 0.3322, 0], ["Mn", "2a", 0, 0, 0], ["Ir", "2c", 0.5, 0, 0.5], ["Ir", "4j", 0, 0.1674, 0.5]], "relaxed_in": "r²SCAN", "starting_structure": "a calculated one from the Alexandria database"}, "values": {"anisotropy_constant_MJ_per_m3": 11.4, "anisotropy_energy_meV_per_magnetic_atom": 2.0, "easy_axis": "b", "hard_axis": "a", "direction_is_clear_of_the_k_point_error": true, "spin_magnetisation_T": 0.18, "orbital_moments_μB": {"spins along b": {"V": -0.004, "Mn": 0.061, "Ir1": -0.016, "Ir2": 0.019}, "spins along c": {"V": 0.023, "Mn": 0.044, "Ir1": 0.009, "Ir2": -0.003}}}, "ground_state": {"method": "r²SCAN", "program": "dft", "energy_above_hull_meV_per_atom": 11, "magnetic_order": "ferrimagnetic"}, "notes_on_the_results": {"notes": ["Spin–orbit coupling is added to the collinear state by second variation. In r²SCAN the spin moments within atomic spheres are V −1.02, Mn 3.39, Ir1 0.07, Ir2 0.05 μB. The magnetic atoms are taken to be those of V and Mn.", "The easiest direction is b. Spins along c cost 1.96 meV per magnetic atom more, and along a, the hardest, 3.04. The barrier between the first two is K = 11.43 MJ/m³, to within about 0.30 from the k-points and how they are summed.", "In meV per magnetic atom, the energy along c less that along b is made of +1.96 from spin–orbit coupling in second variation with smearing, +0.03 from removing the smearing and −0.03 from the dipolar fields between the atoms (without a sample's shape). Half the change in each element's spin–orbit energy is V +0.01, Mn −0.01, Ir +1.89. That splits what two elements cause together equally between them, and would add up to the first part if second order were exact.", "Orbital moments are means over a site's atoms, projected on orthogonalised (Löwdin) atomic orbitals, in second variation, and positive where parallel to the atom's spin.", "The anisotropy field 2|K|/M would be 157.2 T and the hardness 20.74, but no field, magnetic hardness or energy product is given as a value where μ₀M is under 0.2 T.", "The dipolar part is summed over the spin density of the run without spin–orbit coupling. It leaves out each atom's field on itself, taking an atom to be all the points that lie nearest to it.", "In its projected form, r²SCAN sees the spin density only along the direction that is being tested, so a tilt of the spins away from that direction has no exchange field.", "The finest k-mesh has 5,280 points. The directions' energies are summed on it by tetrahedra, which have no smearing but converge more slowly with the k-mesh. The density, the spin and orbital moments and the elements' shares have a Gaussian smearing of 0.1 eV. The PAW data and the cutoff, of 627 eV, are the defaults of the DFT code."]}, "run_times": {"this_property": ["r²SCAN single point (6 atoms, 660 k-points, spin-polarised): 20 s on 4 vCPUs (Intel Xeon).", "NumPy and SciPy, dipolar sum over the spin density: 2 s on 4 vCPUs (Intel Xeon).", "r²SCAN single point with force-theorem magnetic anisotropy, continued from the converged state (6 atoms, 660 k-points, 5,280-point k-mesh for the non-self-consistent bands, spin-polarised): 3.1 min on 4 vCPUs (Intel Xeon).", "Together these used 14 vCPU-minutes."]}}